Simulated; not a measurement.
{"formula": "ZnSnSb2", "space_group": "I-42d", "property": "electronic permittivity and Born charges", "method": {"name": "HSE06 perturbation theory, with the ions held, on the structure from r²SCAN+rVV10", "program": "dft", "known_error": "In our tests of HSE06 on 19 crystals without moments, the electronic permittivity was typically 2% from the measured one, and at worst 35% too low."}, "notes": ["The structure's stability wasn't tested in HSE06.", "The remaining notes are on the crystal's structure and ground state.", "With spin–orbit coupling a gap in r²SCAN+rVV10 is usually too narrow, so it needn't be nearer the real one than the gap without."], "caution": "Some of these results are doubtful; see the notes after them.", "structure": {"cell": {"a": 6.28, "c": 12.601}, "sites": [["Zn", "4a", 0, 0, 0], ["Sn", "4b", 0, 0, 0.5], ["Sb", "8d", 0.2233, 0.25, 0.125]], "relaxed_in": "r²SCAN+rVV10", "starting_structure": "a calculated one from the Materials Project"}, "values": {"electronic_permittivity": null, "refractive_index": null, "principal_refractive_indices": null, "birefringence": null, "reflectance_below_the_gap": null, "electronic_polarisability_Å3_per_formula_unit": null, "electronic_permittivity_tensor": null, "born_charges_e": null}, "ground_state": {"method": "r²SCAN+rVV10", "program": "dft", "energy_above_hull_meV_per_atom": 0, "magnetic_order": "none"}, "notes_on_the_results": {"notes": ["The numbers that follow are only as calculated, and are too unsure to count as results. The response to a field didn't converge with the k-points of our usual mesh, and no finer one was run.", "Electronic permittivity ε∞, with the ions held: 12.81 in the plane of a and b and 12.78 along c, with a mean of 12.80. Well below the gap and above the vibrations, the mean gives a refractive index of 3.578, and the birefringence is 0.005, with the lower index for a field along c.", "Born charges in e, as means over directions: Zn +1.72, Sn +1.63, Sb −1.67 (principal values −2.33, −1.51 and −1.19).", "Where the gap without exact exchange is narrow or closed, as it is here, HSE06's electronic permittivity can be far off.", "Spin–orbit coupling closes the gap in r²SCAN+rVV10, so these values, which leave it out, may be far off.", "The remaining notes are on the crystal's structure and ground state.", "In r²SCAN+rVV10, a gap as narrow as this crystal's is often half the real one, or less."]}, "run_times": {"this_property": ["HSE06 single point (8 atoms, 32 k-points): 27 s on 16 vCPUs (AMD EPYC).", "HSE06 DFPT permittivity and Born charges with their ground state (8 atoms, 32 k-points): 8.2 min on 16 vCPUs (AMD EPYC).", "Together these used 2.3 vCPU-hours."]}}